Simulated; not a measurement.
{"formula": "La2Zn3", "space_group": "Fdd2", "property": "optical response and colour of a metal", "method": {"name": "r²SCAN", "program": "dft", "known_error": "In our tests on 21 metals, its reflectance near 633 nm missed the measured one by 4 percentage points in the median, but by 19 to 28 in copper, TiN and AuAl₂, and in an earlier test by 38 in VN."}, "notes": ["The spectrum is that of independent particles, without local fields or spin–orbit coupling. The free electrons' damping isn't calculated, but taken as 0.1 eV. The transitions between bands are smeared by 0.1 eV, and their lifetimes, which would smooth peaks and dips, are left out.", "A reflectance is a flat surface's at normal incidence, and the colour is that of its mirror reflection in daylight. They and ε are means over polarisations. The film is free-standing and has that mean ε, and the sunlight is AM1.5G. The sphere is far smaller than the wavelength, and a value for a range is a mean over photon energy.", "r²SCAN misplaces the f levels of La, so the transitions from or to them are unreliable.", "The lowest plasmon is taken as the first energy at which ε₁ rises through zero with an ε₂ under 2, or under 5 if that zero is sharp. The strongest peak of energy loss can lie far higher. Over 8 eV ε₁ often grazes zero, so the plasmon can be many eV wide, and another zero could have counted. Its energy hasn't been tested against measurement."], "structure": {"cell": {"a": 9.842, "b": 16.201, "c": 5.961}, "sites": [["La", "16b", 0.085, 0.2031, 0], ["Zn", "8a", 0, 0, 0.2329], ["Zn", "16b", 0.083, 0.1252, 0.4922]], "relaxed_in": "r²SCAN", "starting_structure": "a calculated one from the Alexandria database"}, "values": {"unscreened_plasma_energy_of_free_electrons_eV": 2.45, "least_unscreened_plasma_energy_over_polarisations_eV": 2.12, "polarisation_of_plasmon_and_onset": "along a", "lowest_plasmon_eV": 11.73, "interband_onset_eV": null, "reflectance_percent": {"450 nm": 61, "550 nm": 66, "633 nm": 65, "650 nm": 65}, "permittivity_at_633_nm": {"ε1": -10, "ε2": 20}, "interband_ε2": {"0.5 eV": 96, "0.75 eV": 73, "1 eV": 52, "1.25 eV": 42, "1.5 eV": 30, "2 eV": 20, "3 eV": 7.9, "5 eV": 7.2}, "plasmonic_quality_−ε1/ε2_at_633_nm": 0.5, "colour_CIELAB": {"L*": 85, "a*": -2, "b*": 4, "C*": 4}, "sunlight_absorbed_by_an_opaque_piece_percent": 33, "daylight_through_a_10_nm_film_percent": 24, "width_of_hyperbolic_range_eV": 0.0, "absorption_of_a_small_sphere_in_water_um2_per_um3": {"400 to 700 nm": 20, "700 to 1350 nm": 4.0}, "mean_interband_ε2_from_800_to_2500_nm": 55}, "ground_state": {"method": "r²SCAN", "program": "dft", "energy_above_hull_meV_per_atom": 67, "magnetic_order": "none"}, "notes_on_the_results": {"notes": ["The free electrons' plasma energy is 2.45 eV (2.7 along a, 2.1 along b and 2.4 along c). The plasmon is given for light polarised along a, where the crystal conducts best. With the transitions between bands, the lowest plasmon lies at 11.73 eV, where that polarisation's ε₁ rises through zero and ε₂, with the free electrons' part, is 0.53.", "For light polarised along a, the ε₂ of the transitions between bands is already over 1 at 0.3 eV, the lowest energy that is looked at, so no onset is given. A clear window, in which it stays under 1 just above the plasmon, is looked for only where the plasmon lies under 5 eV.", "At 633 nm, depending on the polarisation, it reflects 68% along a, 60% along b and 67% along c, a contrast of 8 points.", "The absorption of a small sphere of it in water has no strong, clear peak between 0.5 and 5 eV, but rises to 69 μm² per μm³ by 5 eV. The sphere's plasmon needs ε₁ near −3.5 and a small ε₂.", "From 4.20 eV to 4.79 eV, ε₁ is negative for one polarisation and positive for another, and that is the widest of several such stretches. But to count as hyperbolic it has to be larger in size than ε₂ in both, and no such range is 0.05 eV wide. Within that stretch it comes nearest at 4.60 eV, where ε is −1.6 + 5.2i along a, 0.44 + 7.3i along b and −1.7 + 6.1i along c.", "The remaining notes are on the crystal's structure and ground state.", "Another structure of this formula, one from Alexandria in space group Cmcm, lies 33 meV per atom below the crystal."]}, "run_times": {"this_property": ["r²SCAN single point with independent-particle optics (10 atoms, 288 k-points, 144-point k-mesh for the optics, 175 bands, k·p interpolation between the k-points): 4.8 min on 4 vCPUs (Intel Xeon)."]}}